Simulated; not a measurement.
{"formula": "PtSn4", "space_group": "Ccce", "property": "Seebeck coefficient against doping and temperature", "of": {"carriers": "holes"}, "method": {"name": "Boltzmann equation at a constant relaxation time, on r²SCAN's bands with spin–orbit coupling", "program": "The DFT code and BoltzTraP2 26.3.1", "known_error": "In our tests on six undoped semimetals at 300 K, it had the wrong sign in four, and missed the measured coefficients by 9 to 177 μV/K. In later tests with the DFT code on ScAs and WSi₂, whose bands overlap by over 1 eV, it had the right signs, and missed their small coefficients by up to 7 μV/K. Our only test on a doped crystal whose bands overlap by over 0.1 eV in r²SCAN was Cu₃SbSe₄, which is really a semiconductor, and there it missed measured coefficients by up to 340 μV/K."}, "notes": ["Each mass is that of one parabolic band with as many holes and the same conductivity or Seebeck coefficient. Those are of the holes alone, and count the undoped crystal's own among them.", "The values without an axis are for grains of all orientations side by side.", "While one sign of carrier conducts, the coefficient depends on how the relaxation time changes with energy, and not on its length. The second set of values has scattering in proportion to the density of states, which in doped crystals missed measurements by more, nearly always falling short, and sometimes had the wrong sign. Among undoped semimetals it had the measured sign in CoSi, NbP, NbAs, TaAs and ScAs, but on r²SCAN's bands not in Fe₂VAl.", "Doping only moves the Fermi level in the static crystal's bands, which is crude at 10²¹ per cm³. Phonon drag and polarons are left out, and whether the crystal can be so doped or so heated isn't calculated.", "The remaining notes are on the crystal's structure and ground state.", "r²SCAN puts grey tin, the reference for Sn, about 0.1 eV per atom too far below white tin, the metal (against the real difference in Mehl et al., arXiv:2010.07168). So a metal's formation energy can be about 0.1 eV too high for each Sn atom, as our fit to measured intermetallics also finds, with a wide scatter. That changes its energy above the hull only where elemental Sn is a competing phase."], "caution": "Some of these results are doubtful; see the notes after them.", "structure": {"origin_choice": 2, "cell": {"a": 6.464, "b": 11.515, "c": 6.435}, "sites": [["Pt", "4a", 0, 0.25, 0.25], ["Sn", "16i", 0.1679, 0.1241, 0.5848]], "relaxed_in": "r²SCAN", "starting_structure": "a measured one from the Crystallography Open Database"}, "values": {"seebeck_coefficient_microvolt_per_K": null}, "ground_state": {"method": "r²SCAN", "program": "dft", "energy_above_hull_meV_per_atom": 43, "magnetic_order": "none"}, "notes_on_the_results": {"notes": ["The interpolation misses further points by about 20 meV, which is more than our check allows. So the figures are only a guide, and aren't counted as this crystal's values.", "The undoped crystal's own electrons and holes change the coefficient by 10 μV/K or more up to 10²¹ per cm³ at 300 K, up to 10²¹ at 600 K and up to 10²¹ at 900 K, and the second set's often at heavier doping and lower temperature too. Those values hang on the overlap, and on giving electrons and holes the same relaxation time.", "The bands have an overlap of 0.84 eV, against an overlap of 0.76 eV without spin–orbit coupling. A narrow gap or an overlap can change much with the method, and these results with it.", "Within 0.3 eV of their top, the valence bands have maxima at a point near k = (0.33, 1, 0.38) (4 valleys), at a point near k = (0, 0, 0.28) (2 valleys, 0.14 eV lower), at a point near k = (0, 0.56, 0.05) (2 valleys, 0.27 eV lower) and at a point near k = (0.33, 0.75, 0) (4 valleys, 0.29 eV lower). Here k is in the reciprocal axes of the conventional cell. Valleys with a barrier of under 15 meV between them count as one.", "BoltzTraP2 interpolated the bands from 762 k-points that symmetry leaves distinct, and misses further points in and around the overlap by about 20 meV.", "If the real crystal has a gap, even HSE06 may leave it too narrow or closed, since the structure was relaxed without one, which can move the bonds that set it.", "The undoped values hang on the overlap, and the coefficient above all on the assumption that electrons and holes have the same relaxation time.", "The highest power factor is sought among the dopings of 10¹⁷ to 10²¹ per cm³ that give the coefficient the carriers' own sign, and leave the Fermi level within 0.5 eV of the overlap. At 300, 600 and 900 K it is still rising at one of those limits. At 300, 600 and 900 K its coefficient is under 100 μV/K in size, so the carriers' own conduction of heat would leave a poor thermoelectric."]}, "run_times": {"this_property": ["r²SCAN+SOC single point with band energies, 6 runs (10 atoms, 240 k-points): from 29 s (bands at 39 k-points) to 71 s (bands at 228 k-points) on 16 vCPUs (AMD EPYC), summing to 4.6 min.", "BoltzTraP2, band interpolation and Boltzmann transport (10 atoms, 11 bands, 762 irreducible k-points): 31 s on 4 vCPUs (AMD EPYC).", "BoltzTraP2, band interpolation and search for valleys (10 atoms, 11 bands, 762 irreducible k-points): 23 s on 4 vCPUs (AMD EPYC).", "Together these used 77 vCPU-minutes."]}}